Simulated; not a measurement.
{"formula": "Ni3Sn4", "space_group": "C2/m", "property": "Raman spectrum", "method": {"name": "harmonic modes at Γ, from force constants by perturbation theory in r²SCAN", "program": "The DFT code, with our own scripts for the modes and their symmetries", "known_error": "In our tests on 8 metals, half of 23 measured Raman lines were met within 2.1%, but three were 13 to 15% off."}, "notes": ["The lines' areas aren't calculated.", "The k-points can move a metal's low modes far: in our tests a denser mesh raised one by half in one metal, and made a large imaginary one real in another.", "The values leave out spin–orbit coupling.", "The remaining notes are on the crystal's structure and ground state.", "r²SCAN puts grey tin, the reference for Sn, about 0.1 eV per atom too far below white tin, the metal (against the real difference in Mehl et al., arXiv:2010.07168). So a metal's formation energy can be about 0.1 eV too high for each Sn atom, as our fit to measured intermetallics also finds, with a wide scatter. That changes its energy above the hull only where elemental Sn is a competing phase."], "caution": "Some of these results are doubtful; see the notes after them.", "structure": {"cell": {"a": 12.183, "b": 4.059, "c": 5.2, "beta": 105.06}, "sites": [["Ni", "2a", 0, 0, 0], ["Ni", "4i", 0.2154, 0, 0.3364], ["Sn", "4i", 0.1722, 0, 0.8128], ["Sn", "4i", 0.4274, 0, 0.6864]], "relaxed_in": "r²SCAN", "starting_structure": "a measured one from the Crystallography Open Database"}, "values": {"lines_allowed_by_symmetry": 9, "strongest_line_cm-1": null, "strongest_line_percent_of_area": null, "strongest_line_efficiency_1e-9_per_cm_per_sr": null, "total_efficiency_1e-9_per_cm_per_sr": null, "lines": [{"frequency_cm-1": 109, "symmetry": "Ag", "kinetic_energy_and_motion": "Sn 66%, Ni 34%"}, {"frequency_cm-1": 118, "symmetry": "Bg", "kinetic_energy_and_motion": "Sn 96%"}, {"frequency_cm-1": 125, "symmetry": "Ag", "kinetic_energy_and_motion": "Sn 88%"}, {"frequency_cm-1": 140, "symmetry": "Ag", "kinetic_energy_and_motion": "Sn 56%, Ni 44%"}, {"frequency_cm-1": 155, "symmetry": "Ag", "kinetic_energy_and_motion": "Sn 67%, Ni 33%"}, {"frequency_cm-1": 165, "symmetry": "Ag", "kinetic_energy_and_motion": "Sn 97%"}, {"frequency_cm-1": 211, "symmetry": "Bg", "kinetic_energy_and_motion": "Ni 83%, Sn 17%"}, {"frequency_cm-1": 212, "symmetry": "Ag", "kinetic_energy_and_motion": "Ni 73%, Sn 27%"}], "other_lines_cm-1": [111], "optical_modes_by_where_symmetry_allows_them": {"Raman": "6Ag + 3Bg", "infrared": "3Au + 6Bu"}}, "ground_state": {"method": "r²SCAN", "program": "dft", "energy_above_hull_meV_per_atom": 7, "magnetic_order": "none"}, "notes_on_the_results": {"notes": ["Of the 9 lines, 8 are described in full.", "In r²SCAN the crystal has no gap, so any laser would be in resonance.", "A separate calculation of its harmonic spectrum, by frozen waves, found no imaginary mode at its own wavevectors."]}, "run_times": {"this_property": ["r²SCAN DFPT Γ-point phonons with their ground state (7 atoms, 768 k-points): 12 min on 16 vCPUs (AMD EPYC)."]}}